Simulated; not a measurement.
{"formula": "Cu2InAlS4", "space_group": "I-4", "property": "point defect", "of": {"defect": "interstitial H"}, "method": {"name": "r²SCAN supercell at one k-point, searched from several starting structures in PBEsol, corrected for its size, and set against HSE06's band edges", "program": "VASP 6.6.1, with our DFT code for the band edges and the permittivity, and pydefect 0.10.1 for the correction", "known_error": "Hydrogen's levels were 0.07 eV from measured ones on average in eight semiconductors; formation energies were 0.5 eV off for Schottky and Frenkel pairs, nearly all in halides, and a like calculation of neutral oxygen vacancies was 0.8 eV off."}, "notes": ["Charges from +1 to −1 were calculated, in a supercell of 48 atoms whose images lie 10.1 Å apart. There, at one mean-value k-point, away from Γ, VASP relaxed eleven defect structures with PBEsol, and then, with r²SCAN, the best at each charge that the defect held. A relaxation stops, often at its first step in the second functional, once it is predicted to gain under 4 meV more in the first or 8 meV in the second, and that gain is counted. One that runs out of steps may have up to 50 meV left. The size correction (after Kumagai and Oba) uses a static permittivity of 9.2 to 9.7 by axis.", "H₂ is taken as no richer than at 1000 K and 1 bar, and all else is at 0 K. Steam and hydrogen's other gaseous compounds are counted only as solids at 0 K, so in a crystal that hydrogen reduces easily the true formation energy is higher.", "Only its likeliest places were calculated, so a lower one may have been missed. Only the nearest neighbours are listed, so longer bonds may be left out.", "The remaining notes are on the crystal's structure and ground state.", "r²SCAN puts Cu's and Ag's filled d levels too high, so such a compound's gap is typically 0.6 to 1.1 eV too narrow, and can close."], "caution": "Some of these results are doubtful; see the notes after them.", "values": {"host_band_gap_eV": 2.06, "stable_charges": [1, -1], "transition_levels": [{"charges": "+1/-1", "above_valence_band_eV": 1.32, "below_conduction_band_eV": 0.75}], "formation_energy_with_fermi_level_at_valence_band_top_eV": {"+1": 0.73, "-1": 3.36}, "formation_energy_with_fermi_level_in_mid_gap_eV": 1.76, "growth_for_these_energies": {"favours_the_defect": "most", "chemical_potentials_from_elements_at_0_K_eV": {"H": -0.71}, "in_equilibrium_with": ["H₂ gas at 1000 K and 1 bar"]}}, "structure": {"cell": {"a": 5.406, "c": 10.805}, "sites": [["Cu", "2a", 0, 0, 0], ["Cu", "2c", 0, 0.5, 0.25], ["In", "2b", 0, 0, 0.5], ["Al", "2d", 0, 0.5, 0.75], ["S", "8g", 0.2319, 0.2399, 0.8674]], "relaxed_in": "r²SCAN", "starting_structure": "a calculated one from the Materials Project"}, "ground_state": {"method": "r²SCAN", "program": "our DFT code", "energy_above_hull_meV_per_atom": 5, "magnetic_order": "none"}, "notes_on_the_results": {"notes": ["Aligned by the mean electrostatic potential, HSE06's valence-band top lies 0.77 eV below r²SCAN's, and its conduction-band bottom 0.10 eV above r²SCAN's, whose gap is 1.19 eV with the supercell's settings. Unless it is said below, a deep level stays put while those edges move, so its depth changes by that edge's shift.", "The level (+1/−1) takes more than one electron at once (negative U), and there the charge 0 lies 0.64 eV higher with its electron self-trapped (and its self-interaction taken out).", "At a charge of +1, it has 1 S at 1.39 Å. At a charge of −1, it has 1 Al at 1.70 Å and 1 In at 1.93 Å.", "These further numbers aren't settled. The distortion that traps the electron costs 0.56 eV, so that its light would peak at 1.39 eV.", "With the Fermi level at the valence-band top, the formation energy is 2.68 eV at a charge of 0. By these runs that charge is never stable."]}, "run_times": {"this_property": ["Our DFT code, r²SCAN single point (8 atoms, 75 k-points): 6 s on 4 vCPUs (Intel Xeon 6975P-C).", "Our DFT code, HSE06 single point (8 atoms, 5×5×5 k-mesh): 42 s on 16 vCPUs (AMD EPYC).", "Our DFT code, r²SCAN single point with band energies (8 atoms, 128 k-points, bands at 4 k-points): 8 s on 4 vCPUs (AMD EPYC).", "Our DFT code, r²SCAN DFPT Γ-point phonons, permittivity and Born charges with their ground state (8 atoms, 128 k-points, further k-points of its own for the field's response): 32 s on 16 vCPUs (AMD EPYC 9R45).", "pydefect, finite-size charge corrections, 15 runs: 2 to 3 s each on 4 vCPUs (AMD EPYC), summing to 38 s.", "Its runs, timed or not, include those on the perfect crystal, and any on an element, but not those behind its hull of competing phases."]}}